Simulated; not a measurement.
{"formula": "SrLaAgS3", "space_group": "Cmcm", "property": "orbital make-up of the electronic states", "method": {"name": "r²SCAN+rVV10, with Löwdin's projections of the states", "program": "our DFT code", "known_error": "In our tests on 61 crystals, our DFT code and VASP agreed within 0.05 eV on a centre and 1 point on a share nine times in ten, but another choice of orbitals often changes a share by 10 to 60% of itself, and typically moves a centre by 0.1 eV, or by 0.3 for an early metal's d and 0.7 for a metal's p."}, "notes": ["Our DFT code projects the states on free atoms' orbitals, made orthogonal by Löwdin's method, and our own script averages over energy, so counts and shares are approximate.", "A shell's centre is the mean energy of the middle 80% of its filled states, over all its element's atoms, and its marks are the means around their 10% and 90% points. Its count includes its share of the bonds, so a formally empty shell has one too.", "Energies are from the valence-band top, and states are counted down to −12 eV, or −17 for La 5d and S 3p. A shell may have gaps between its marks, so its centre is a mean and needn't be a level. Weight in a distant band can pull a mark far out, and the centre too.", "The shares of the highest filled and the lowest empty state are means over any states that are degenerate with them. Those within 0.3 eV can differ, since a flatter band nearby can outweigh that state.", "The rest of the states lies in shells that aren't named, such as most elements' outer s, or in no orbital, as between the atoms. Most metals' empty p shells aren't projected on, so their neighbours' counts and shares take in part of that weight.", "The empty d shell of Sr is projected on for the shares, and not for the counts.", "The d shells of Sr and La are wide enough to take in part of the neighbours' states, so their weight in the filled states can be too high.", "The f shell of La is empty in the free atom, so its count is mixed in from other states, and its weight in the filled states depends much on the projection.", "r²SCAN puts the empty f levels of La too low, so their share of the lowest empty states can be too high.", "The remaining notes are on the crystal's structure and ground state.", "r²SCAN+rVV10 puts Cu's and Ag's filled d levels too high, so such a compound's gap is typically 0.6 to 1.1 eV too narrow, and can close."], "values": {"filled_shells": {"Ag 4d": {"electrons_per_atom": 9.8, "centre_eV": -3.68, "lower_mark_eV": -4.5, "upper_mark_eV": -1.3}, "La 5d": {"electrons_per_atom": 1.9, "centre_eV": null, "lower_mark_eV": null, "upper_mark_eV": -0.9}, "La 4f": {"electrons_per_atom": 0.2, "centre_eV": -1.2, "lower_mark_eV": -4.7, "upper_mark_eV": -0.3}, "S 3p": {"electrons_per_atom": 5.0, "centre_eV": -1.93, "lower_mark_eV": -4.1, "upper_mark_eV": -0.5}}, "shares_within_0.3_eV_of_the_valence_band_top_percent": {"S 3p": 72, "Ag 4d": 17, "La 4f": 4, "La 5d": 3, "Sr 4d": 2, "the rest": 3}, "shares_within_0.3_eV_of_the_conduction_band_bottom_percent": {"La 5d": 59, "Sr 4d": 22, "S 3p": 8, "La 4f": 3, "Ag 4d": 3, "the rest": 6}, "shares_of_the_highest_filled_state_percent": {"S 3p": 74, "Ag 4d": 16, "La 4f": 7, "the rest": 3}, "shares_of_the_lowest_empty_state_percent": {"La 5d": 58, "Sr 4d": 24, "S 3p": 8, "Ag 4d": 4, "the rest": 6}}, "structure": {"cell": {"a": 4.14, "b": 13.256, "c": 10.737}, "sites": [["Ag", "4c", 0, 0.4768, 0.25], ["Sr", "4c", 0, 0.7522, 0.25], ["La", "4a", 0, 0, 0], ["S", "4c", 0, 0.0903, 0.25], ["S", "8f", 0, 0.3571, 0.0689]], "relaxed_in": "r²SCAN+rVV10", "starting_structure": "a calculated one from the Open Quantum Materials Database"}, "ground_state": {"method": "r²SCAN+rVV10", "program": "our DFT code", "energy_above_hull_meV_per_atom": 44, "magnetic_order": "none"}, "notes_on_the_results": {"notes": ["Part of La 5d lies far down, among the s bands, which pull its lower mark down to −11.3 eV, and can pull its centre too, which comes out at −3.20 eV, so neither is given as a value."]}, "run_times": {"this_property": ["Our DFT code, r²SCAN+rVV10 single point with density of states, 2 runs (12 atoms, 147 k-points, 1,176-point k-mesh for the density of states): 40 to 51 s each on 16 vCPUs (AMD EPYC).", "Of these, the runs added for the analysis of the shells (methods run: r²SCAN+rVV10) used 11 vCPU-minutes.", "Of these, the runs added for the analysis of the band edges (methods run: r²SCAN+rVV10) used 14 vCPU-minutes.", "A calculation may also rest on runs that weren't added for it."]}}